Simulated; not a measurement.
{"formula": "NaBaScCl6", "space_group": "P-31c", "property": "orbital make-up of the electronic states", "method": {"name": "r²SCAN+rVV10, with Löwdin's projections of the states", "program": "our DFT code", "known_error": "In our tests on 61 crystals, our DFT code and VASP agreed within 0.05 eV on a centre and 1 point on a share nine times in ten, but another choice of orbitals often changes a share by 10 to 60% of itself, and typically moves a centre by 0.1 eV, or by 0.3 for an early metal's d and 0.7 for a metal's p."}, "notes": ["Our DFT code projects the states on free atoms' orbitals, made orthogonal by Löwdin's method, and our own script averages over energy, so counts and shares are approximate.", "A shell's centre is the mean energy of the middle 80% of its filled states, over all its element's atoms, and its marks are the means around their 10% and 90% points. Its count includes its share of the bonds, so a formally empty shell has one too.", "Energies are from the valence-band top, and states are counted down to −17 eV. A shell may have gaps between its marks, so its centre is a mean and needn't be a level. Weight in a distant band can pull a mark far out, and the centre too.", "The shares of the highest filled and the lowest empty state are means over any states that are degenerate with them. Those within 0.3 eV can differ, since a flatter band nearby can outweigh that state.", "The rest of the states lies in shells that aren't named, such as most elements' outer s, or in no orbital, as between the atoms. Most metals' empty p shells aren't projected on, so their neighbours' counts and shares take in part of that weight.", "The empty d shell of Ba is projected on for the shares, and not for the counts.", "The d shells of Ba and Sc are wide enough to take in part of the neighbours' states, so their weight in the filled states can be too high.", "These states are calculated without spin–orbit coupling, which would split Ba 5p.", "The remaining notes are on the crystal's structure and ground state.", "The gap of a halide in r²SCAN+rVV10 is typically 25 to 35% too narrow, by our tests."], "structure": {"cell": {"a": 6.846, "c": 12.788}, "sites": [["Na", "2c", "1/3", "2/3", 0.25], ["Ba", "2b", 0, 0, 0], ["Sc", "2d", "2/3", "1/3", 0.25], ["Cl", "12i", 0.0271, 0.3805, 0.6368]], "relaxed_in": "r²SCAN+rVV10", "starting_structure": "a calculated one from the Alexandria database"}, "values": {"filled_shells": {"Ba 5p": {"electrons_per_atom": 6.0, "centre_eV": -10.42, "lower_mark_eV": -10.9, "upper_mark_eV": -10.4}, "Sc 3d": {"electrons_per_atom": 1.5, "centre_eV": null, "lower_mark_eV": null, "upper_mark_eV": -1.2}, "Cl 3p": {"electrons_per_atom": 5.6, "centre_eV": -1.06, "lower_mark_eV": -2.1, "upper_mark_eV": -0.2}}, "shares_within_0.3_eV_of_the_valence_band_top_percent": {"Cl 3p": 98, "Ba 5d": 1, "the rest": 1}, "shares_within_0.3_eV_of_the_conduction_band_bottom_percent": {"Sc 3d": 87, "Cl 3p": 8, "Ba 5d": 2, "the rest": 3}, "shares_of_the_highest_filled_state_percent": {"Cl 3p": 99}, "shares_of_the_lowest_empty_state_percent": {"Sc 3d": 86, "Cl 3p": 5, "Ba 5d": 4, "the rest": 5}}, "ground_state": {"method": "r²SCAN+rVV10", "program": "our DFT code", "energy_above_hull_meV_per_atom": 38, "magnetic_order": "none"}, "notes_on_the_results": {"notes": ["Part of Sc 3d lies far down, among the s bands, which pull its lower mark down to −10.3 eV, and can pull its centre too, which comes out at −2.22 eV, so neither is given as a value.", "The highest energy at which Ba 5p holds most of the states is −10.40 eV, and the next band begins 7.80 eV above that."]}, "run_times": {"this_property": ["Our DFT code, r²SCAN+rVV10 single point with density of states, 2 runs (18 atoms, 75 k-points, 500-point k-mesh for the density of states): 50 to 52 s each on 16 vCPUs (Intel Xeon).", "Of these, the runs added for the analysis of the shells (methods run: r²SCAN+rVV10) used 14 vCPU-minutes.", "Of these, the runs added for the analysis of the band edges (methods run: r²SCAN+rVV10) used 13 vCPU-minutes.", "A calculation may also rest on runs that weren't added for it."]}}